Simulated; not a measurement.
{"formula": "Ag2HgSnS4", "space_group": "I-42m", "property": "effective masses", "method": {"name": "r²SCAN+rVV10 without spin–orbit coupling or phonons, as the bare bands' conductivity masses, averaged over each edge's carriers at 300 K", "program": "The DFT code and BoltzTraP2 26.3.1"}, "notes": ["A carrier's mass is the harmonic mean over directions.", "The distance to the next band is the least at one k-point, among the states within 0.1 eV of the edge.", "A density-of-states mass gives the effective density of states at 300 K, and can lie under the conductivity mass where a band isn't parabolic.", "Spin–orbit coupling splits a degenerate valence top, and can make the holes' density-of-states mass lighter.", "The remaining notes are on the crystal's structure and ground state.", "The ground state's two gaps alone don't show whether spin–orbit coupling has inverted the bands.", "r²SCAN+rVV10 puts Cu's and Ag's filled d levels too high, so such a compound's gap is typically 0.6 to 1.1 eV too narrow, and can close."], "caution": "Some of these results are doubtful; see the notes after them.", "structure": {"cell": {"a": 5.721, "c": 11.885}, "sites": [["Ag", "4d", 0, 0.5, 0.25], ["Hg", "2a", 0, 0, 0], ["Sn", "2b", 0, 0, 0.5], ["S", "8i", 0.2385, 0.2385, 0.3772]], "relaxed_in": "r²SCAN+rVV10", "starting_structure": "a calculated one from the Alexandria database"}, "values": {"electron_mass_mₑ": 0.087, "electron_masses_by_direction_mₑ": {"in the ab plane": 0.078, "along c": 0.11}, "electron_density_of_states_mass_mₑ": 0.076, "effective_density_of_conduction_states_at_300_K_per_cm3": 5.3e+17, "conduction_bottom_at": "Γ", "distance_to_the_next_conduction_band_eV": 2.56, "hole_mass_mₑ": 0.77, "hole_masses_by_direction_mₑ": {"in the ab plane": 0.76, "along c": 0.79}, "hole_density_of_states_mass_mₑ": 1.5, "effective_density_of_valence_states_at_300_K_per_cm3": 4.7e+19, "valence_top_at": "Γ", "distance_to_the_next_valence_band_eV": 0.0}, "ground_state": {"method": "r²SCAN+rVV10", "program": "dft", "energy_above_hull_meV_per_atom": 21, "magnetic_order": "none"}, "notes_on_the_results": {"notes": ["Two bands meet at the valence top.", "The gap of these bands, 0.27 eV, is well under HSE06's with spin–orbit coupling, 0.93, so a light band's mass is probably too light."], "on_the_method": {"known_error": "These bands' gap is far from HSE06's, which our tests don't cover, and a light band's mass can then be off by a factor of two or more."}}, "run_times": {"this_property": ["r²SCAN+rVV10 single point with band energies (8 atoms, 147 k-points, bands at 30 k-points): 13 s on 4 vCPUs (AMD EPYC).", "r²SCAN+rVV10 single point with band energies, 5 runs (8 atoms, 147 k-points): from 9 s (bands at 168 k-points) to 39 s (bands at 320 k-points) on 16 vCPUs, summing to 1.7 min.", "BoltzTraP2, band interpolation and Boltzmann transport (8 atoms, 4 bands, 571 irreducible k-points): 15 s on 4 vCPUs (AMD EPYC).", "Together these used 29 vCPU-minutes."]}}